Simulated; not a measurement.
{"material": "Y(0001) on Ti₂N(101) (anti-rutile structure)", "family": "metal films on conducting carbides and nitrides", "design": {"metal": "Y(0001)", "substrate": "Ti2N(101)"}, "interface": "Y(0001) on Ti₂N(101) (anti-rutile structure)", "metal_structure": "hcp", "model": "A clean film on a clean face, at 0 K. It is strained to a common cell with at least six of its atoms to a layer, and never to a smaller one or a multiple of that, even where the two lattices match, so it usually meets the face at many different sites. The work of adhesion is the work to part them, or twice the metal's surface energy if that is less. The contact angle follows from it by the Young–Dupré equation.", "method": "r²SCAN+rVV10 with PAW at 450 eV, in the DFT code. The learned potential PET-MAD searched for the face's reconstruction and the film's placing, and DFT relaxed the lowest that it found, with the ceramic's lower half held and the film's outer layers rigid. There is no dipole correction. Each material's crystal and surface energy, and an insulator's band edges, were calculated once beforehand, and aren't among this design's timed runs.", "check_against_measurements": {"summary": "The work of adhesion was compared with published wetting, mostly read at second hand (Samsonov 1980, Xiao 1996, Nicholas 1998, Frage 2002, and others). Nearly all is of liquid drops, whose works were divided by 0.78, the median ratio of the liquids' measured tensions to the calculated surface energies. Only six pairs on these crystals were scored, too few for a verdict. Changes between Ag, Cu, Co and Ni on TiN were 0.89 J/m² off, against 1.68 for predicting none. The one change of substrate was 2.7 J/m² off, against a single doubtful angle for Co on ZrN, so the least change is supported only for a change of metal. On TiN and TiC, Ag, Cu, Co and Sn came out 0.5 to 1.2 J/m² too high. Pairs that reacted in the laboratory or were disputed were left out, though some are allowed here, such as Co on TiC. The angle was not scored, and the height is unchecked. Those six are all on the rock salt structure. Two that were found later, Cu on Mo₂C and Ag on Ti₂SnC, were missed by 0.1 and 0.2 J/m². The second was calculated to wet fully, so its value is just twice silver's surface energy. The other structures are unchecked, as are films of Sb, Bi and compounds.", "properties": {"work of adhesion": {"bar": "missed, with an error in a change of 1.30 J/m² where at most 0.45 was allowed, on 4 independent changes where 8 were needed", "least_change_taken_as_resolved": "1.5 J/m²"}}}, "caution": "Some of these results are doubtful; see the notes after them.", "work_of_adhesion_J_per_m2": 2.42, "work_to_part_J_per_m2": 2.74, "work_to_part_before_sides_relax_J_per_m2": 3.31, "work_to_part_by_PET_MAD_J_per_m2": 2.23, "given_back_as_sides_relax_J_per_m2": {"film": 0.49, "ceramic": 0.07}, "contact_angle_degrees": 0, "metal_surface_energy_J_per_m2": 1.21, "ceramic_surface_energy_mean_of_both_faces_J_per_m2": 2.99, "first_layer_above_highest_ceramic_atom_angstrom": 2.04, "first_layer_to_nearest_ceramic_atom": {"Y–Ti": {"least_angstrom": 2.81, "mean_angstrom": 2.97, "film_atoms": 10, "film_atoms_near_the_least": 10, "near_means_within_angstrom": 0.35}, "Y–N": {"least_angstrom": 2.46, "mean_angstrom": 2.91, "film_atoms": 10, "film_atoms_near_the_least": 7, "near_means_within_angstrom": 0.35}}, "in_the_top_angstrom_of_a_cell_of_the_bare_face": "2 Ti and 2 N", "area_angstrom2": 113.8, "film_principal_strains": [0.0289, -0.05], "angle_as_laid_between_film_shortest_in_plane_bond_and_face_shortest_repeat_degrees": 18.5, "k_mesh": [3, 2, 1], "crystals": ["Ti₂N is indexed in P42/mnm, with a = 4.925 Å, c = 3.019 Å, as DFT relaxed it. It started from the Crystallography Open Database's entry 1100031, which PET-MAD relaxed first."], "structure_relaxed_by_PET_MAD": {"cell_angstrom": [[0.0, -9.85, 0.0], [11.553, -4.925, 0.0], [0.0, 0.0, 30.792]], "elements": ["Ti", "Ti", "Ti", "Ti", "Ti", "Ti", "Ti", "Ti", "N", "N", "N", "N", "N", "N", "N", "N", "Ti", "Ti", "Ti", "Ti", "Ti", "Ti", "Ti", "Ti", "Ti", "Ti", "Ti", "Ti", "Ti", "Ti", "Ti", "Ti", "N", "N", "N", "N", "N", "N", "N", "N", "Ti", "Ti", "Ti", "Ti", "Ti", "Ti", "Ti", "Ti", "Ti", "Ti", "Ti", "Ti", "Ti", "Ti", "Ti", "Ti", "N", "N", "N", "N", "N", "N", "N", "N", "Ti", "Ti", "Ti", "Ti", "Ti", "Ti", "Ti", "Ti", "Ti", "Ti", "Ti", "Ti", "Ti", "Ti", "Ti", "Ti", "N", "N", "N", "N", "N", "N", "N", "N", "Ti", "Ti", "Ti", "Ti", "Ti", "Ti", "Ti", "Ti", "Y", "Y", "Y", "Y", "Y", "Y", "Y", "Y", "Y", "Y", "Y", "Y", "Y", "Y", "Y", "Y", "Y", "Y", "Y", "Y", "Y", "Y", "Y", "Y", "Y", "Y", "Y", "Y", "Y", "Y", "Y", "Y", "Y", "Y", "Y", "Y", "Y", "Y", "Y", "Y"], "positions_angstrom": [[1.533, -6.443, 5.503], [1.533, -1.518, 5.503], [7.309, -6.443, 5.503], [7.309, -11.368, 5.503], [4.415, -5.875, 5.5], [4.415, -10.8, 5.5], [10.192, -5.875, 5.5], [10.192, -10.8, 5.5], [5.563, -7.443, 5.941], [5.563, -2.518, 5.941], [11.339, -7.443, 5.941], [11.339, -12.368, 5.941], [2.673, -9.793, 5.941], [2.673, -4.868, 5.941], [8.45, -9.793, 5.941], [8.45, -4.868, 5.941], [3.819, -8.294, 6.743], [3.819, -3.369, 6.743], [9.596, -8.294, 6.743], [9.596, -13.219, 6.743], [0.93, -8.944, 6.745], [0.93, -4.019, 6.745], [6.706, -8.944, 6.745], [6.706, -4.019, 6.745], [5.643, -6.412, 7.863], [5.643, -11.336, 7.863], [11.419, -6.412, 7.863], [11.419, -11.336, 7.863], [2.754, -5.902, 7.863], [2.754, -10.827, 7.863], [8.531, -5.902, 7.863], [8.531, -10.827, 7.863], [3.942, -7.395, 8.602], [3.942, -2.47, 8.602], [9.719, -7.395, 8.602], [9.719, -12.32, 8.602], [1.055, -9.843, 8.602], [1.055, -4.918, 8.602], [6.831, -9.843, 8.602], [6.831, -4.918, 8.602], [2.29, -8.388, 9.362], [2.29, -3.463, 9.362], [8.067, -8.388, 9.362], [8.067, -3.463, 9.362], [5.178, -8.849, 9.362], [5.178, -3.924, 9.362], [10.955, -8.849, 9.362], [10.955, -13.774, 9.362], [4.03, -6.408, 10.439], [4.016, -11.332, 10.426], [9.806, -6.396, 10.423], [9.803, -11.319, 10.409], [1.131, -5.912, 10.432], [1.138, -0.987, 10.437], [6.918, -5.897, 10.422], [6.903, -10.838, 10.399], [2.363, -7.373, 11.193], [2.363, -2.455, 11.208], [8.155, -7.364, 11.169], [8.14, -12.316, 11.135], [5.249, -9.854, 11.152], [5.25, -4.934, 11.189], [11.036, -9.852, 11.187], [11.04, -4.93, 11.19], [0.697, -8.366, 11.963], [0.692, -3.438, 11.978], [6.462, -8.337, 11.873], [6.444, -3.422, 11.897], [3.557, -8.89, 11.919], [3.575, -3.951, 11.96], [9.36, -8.87, 11.924], [9.352, -13.806, 11.923], [2.445, -6.43, 13.063], [2.489, -1.507, 13.08], [8.265, -6.464, 13.052], [8.223, -11.401, 12.935], [5.412, -5.791, 13.085], [5.371, -10.764, 12.993], [11.107, -5.871, 13.063], [11.084, -10.799, 13.048], [0.737, -7.336, 13.856], [0.745, -2.419, 13.846], [6.57, -7.326, 13.783], [6.512, -12.223, 13.818], [3.689, -9.879, 13.853], [3.666, -4.963, 13.839], [9.357, -9.94, 13.787], [9.378, -4.938, 13.809], [4.881, -8.282, 14.186], [4.823, -3.375, 14.41], [10.596, -8.388, 14.423], [10.621, -13.267, 14.328], [2.076, -8.791, 14.45], [1.975, -3.966, 14.426], [7.688, -8.96, 14.186], [7.668, -3.955, 14.311], [3.855, -16.068, 16.008], [2.758, -13.394, 17.3], [1.053, -11.06, 15.964], [0.627, -16.18, 16.155], [6.982, -17.167, 16.378], [6.385, -13.813, 17.121], [4.64, -20.322, 16.216], [10.464, -18.273, 17.29], [9.588, -15.186, 16.289], [8.683, -21.007, 16.039], [5.528, -18.514, 19.506], [4.434, -15.193, 19.604], [3.355, -11.552, 19.735], [2.132, -18.216, 18.884], [8.897, -19.231, 19.751], [7.966, -15.729, 19.555], [6.704, -12.107, 19.729], [0.9, -14.823, 19.703], [11.451, -16.144, 19.574], [10.137, -22.54, 19.13], [3.999, -17.188, 22.45], [2.844, -13.741, 22.45], [1.688, -10.294, 22.45], [0.533, -16.696, 22.45], [7.465, -17.681, 22.45], [6.309, -14.234, 22.45], [5.154, -20.636, 22.45], [10.93, -18.174, 22.45], [9.775, -14.726, 22.45], [8.62, -21.128, 22.45], [5.539, -18.502, 25.292], [4.384, -15.054, 25.292], [3.229, -11.607, 25.292], [2.073, -18.009, 25.292], [9.005, -18.994, 25.292], [7.85, -15.547, 25.292], [6.694, -12.099, 25.292], [0.918, -14.562, 25.292], [11.316, -16.039, 25.292], [10.16, -22.442, 25.292]]}, "structure_relaxed_by_DFT": {"cell_angstrom": [[0.0, -9.85, 0.0], [11.553, -4.925, 0.0], [0.0, 0.0, 30.792]], "elements": ["Ti", "Ti", "Ti", "Ti", "Ti", "Ti", "Ti", "Ti", "N", "N", "N", "N", "N", "N", "N", "N", "Ti", "Ti", "Ti", "Ti", "Ti", "Ti", "Ti", "Ti", "Ti", "Ti", "Ti", "Ti", "Ti", "Ti", "Ti", "Ti", "N", "N", "N", "N", "N", "N", "N", "N", "Ti", "Ti", "Ti", "Ti", "Ti", "Ti", "Ti", "Ti", "Ti", "Ti", "Ti", "Ti", "Ti", "Ti", "Ti", "Ti", "N", "N", "N", "N", "N", "N", "N", "N", "Ti", "Ti", "Ti", "Ti", "Ti", "Ti", "Ti", "Ti", "Ti", "Ti", "Ti", "Ti", "Ti", "Ti", "Ti", "Ti", "N", "N", "N", "N", "N", "N", "N", "N", "Ti", "Ti", "Ti", "Ti", "Ti", "Ti", "Ti", "Ti", "Y", "Y", "Y", "Y", "Y", "Y", "Y", "Y", "Y", "Y", "Y", "Y", "Y", "Y", "Y", "Y", "Y", "Y", "Y", "Y", "Y", "Y", "Y", "Y", "Y", "Y", "Y", "Y", "Y", "Y", "Y", "Y", "Y", "Y", "Y", "Y", "Y", "Y", "Y", "Y"], "positions_angstrom": [[1.533, -6.443, 5.503], [1.533, -1.518, 5.503], [7.309, -6.443, 5.503], [7.309, -11.368, 5.503], [4.415, -5.875, 5.5], [4.415, -10.8, 5.5], [10.192, -5.875, 5.5], [10.192, -10.8, 5.5], [5.563, -7.443, 5.941], [5.563, -2.518, 5.941], [11.339, -7.443, 5.941], [11.339, -12.368, 5.941], [2.673, -9.793, 5.941], [2.673, -4.868, 5.941], [8.45, -9.793, 5.941], [8.45, -4.868, 5.941], [3.819, -8.294, 6.743], [3.819, -3.369, 6.743], [9.596, -8.294, 6.743], [9.596, -13.219, 6.743], [0.93, -8.944, 6.745], [0.93, -4.019, 6.745], [6.706, -8.944, 6.745], [6.706, -4.019, 6.745], [5.643, -6.412, 7.863], [5.643, -11.336, 7.863], [11.419, -6.412, 7.863], [11.419, -11.336, 7.863], [2.754, -5.902, 7.863], [2.754, -10.827, 7.863], [8.531, -5.902, 7.863], [8.531, -10.827, 7.863], [3.942, -7.395, 8.602], [3.942, -2.47, 8.602], [9.719, -7.395, 8.602], [9.719, -12.32, 8.602], [1.055, -9.843, 8.602], [1.055, -4.918, 8.602], [6.831, -9.843, 8.602], [6.831, -4.918, 8.602], [2.29, -8.388, 9.362], [2.29, -3.463, 9.362], [8.067, -8.388, 9.362], [8.067, -3.463, 9.362], [5.178, -8.849, 9.362], [5.178, -3.924, 9.362], [10.955, -8.849, 9.362], [10.955, -13.774, 9.362], [4.018, -6.405, 10.436], [4.008, -11.329, 10.429], [9.806, -6.4, 10.42], [9.805, -11.328, 10.415], [1.13, -5.911, 10.431], [1.135, -0.989, 10.432], [6.914, -5.894, 10.427], [6.901, -10.834, 10.411], [2.357, -7.382, 11.19], [2.358, -2.465, 11.202], [8.151, -7.368, 11.17], [8.132, -12.327, 11.128], [5.245, -9.849, 11.16], [5.245, -4.933, 11.191], [11.033, -9.849, 11.178], [11.03, -4.928, 11.185], [0.669, -8.351, 11.931], [0.668, -3.419, 11.957], [6.455, -8.337, 11.875], [6.436, -3.421, 11.886], [3.553, -8.894, 11.914], [3.559, -3.959, 11.945], [9.343, -8.879, 11.894], [9.319, -13.827, 11.9], [2.442, -6.446, 13.059], [2.482, -1.524, 13.076], [8.263, -6.477, 13.05], [8.209, -11.395, 12.922], [5.372, -5.816, 13.075], [5.383, -10.752, 13.004], [11.116, -5.841, 13.062], [11.078, -10.78, 13.029], [0.704, -7.323, 13.822], [0.741, -2.411, 13.821], [6.546, -7.326, 13.794], [6.538, -12.225, 13.832], [3.666, -9.896, 13.861], [3.651, -4.959, 13.827], [9.35, -9.947, 13.771], [9.373, -4.955, 13.79], [4.867, -8.315, 14.219], [4.831, -3.382, 14.369], [10.57, -8.36, 14.36], [10.583, -13.248, 14.286], [2.01, -8.824, 14.362], [1.946, -3.986, 14.395], [7.699, -8.932, 14.168], [7.652, -3.962, 14.288], [3.85, -16.022, 15.956], [2.677, -13.47, 17.284], [1.02, -11.06, 15.946], [0.622, -16.229, 16.093], [6.959, -17.128, 16.323], [6.329, -13.867, 17.146], [4.537, -20.419, 16.184], [10.465, -18.348, 17.21], [9.602, -15.195, 16.224], [8.486, -21.018, 16.006], [5.535, -18.543, 19.326], [4.426, -15.227, 19.568], [3.33, -11.61, 19.63], [2.164, -18.254, 18.747], [8.856, -19.236, 19.643], [7.962, -15.76, 19.47], [6.686, -12.104, 19.6], [0.878, -14.882, 19.616], [11.431, -16.232, 19.468], [10.132, -22.566, 18.994], [3.993, -17.212, 22.331], [2.837, -13.765, 22.331], [1.682, -10.317, 22.331], [0.527, -16.72, 22.331], [7.458, -17.705, 22.331], [6.303, -14.257, 22.331], [5.148, -20.66, 22.331], [10.924, -18.197, 22.331], [9.769, -14.75, 22.331], [8.614, -21.152, 22.331], [5.533, -18.525, 25.173], [4.378, -15.078, 25.173], [3.223, -11.63, 25.173], [2.067, -18.033, 25.173], [8.999, -19.018, 25.173], [7.844, -15.57, 25.173], [6.688, -12.123, 25.173], [0.912, -14.586, 25.173], [11.31, -16.063, 25.173], [10.154, -22.465, 25.173]]}, "work_of_adhesion_is_capped": "The calculated work to part is larger than the metal's own work of cohesion, so the work of adhesion is the latter. The work to part is the interface's, and a margin of under about 0.1 J/m² doesn't settle which would break first.", "notes_on_the_results": {"warnings": ["The first layer's atoms have moved sideways against one another by 0.6 Å in rms, so that layer has turned or rearranged under the rest of the film, and the results are for that structure. In PET-MAD this placing takes 2.23 J/m² to part, against a median of 2.21 for all 16."]}, "run_times": ["search of a film's placings with PET-MAD (136 atoms): 86 s on 16 vCPUs (AMD EPYC).", "r²SCAN+rVV10 relaxation of a slab, 5 runs (40 to 136 atoms): 21 to 417 s each on 16 vCPUs (AMD EPYC)."]}